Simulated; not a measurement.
{"formula": "ZnIn2SnP4", "space_group": "I-42m", "property": "point defect", "of": {"defect": "In on Zn's site"}, "method": {"name": "HSE06 supercell at one k-point, with the atoms held where r²SCAN left them after a search in PBEsol, and corrected for its size", "program": "VASP 6.6.1, with our DFT code for the band gap and the permittivities, and pydefect 0.10.1 for the correction", "known_error": "This sort of defect wasn't checked systematically, but donors' levels deeper than 0.1 eV were 0.3 eV from measured ones on average, and anion vacancies' 0.5 eV."}, "notes": ["Charges from +1 to −1 were calculated, in a supercell of 48 atoms whose images lie 10.8 Å apart. There, at one mean-value k-point, away from Γ, VASP relaxed nine defect structures with PBEsol, and then, with r²SCAN, the best at each charge that the defect held. A relaxation stops, often at its first step in the second functional, once it is predicted to gain under 4 meV more in the first or 8 meV in the second, and that gain is counted. One that runs out of steps may have up to 50 meV left. The size correction (after Kumagai and Oba) uses a static permittivity of 12.8.", "Only the nearest neighbours are listed, so longer bonds may be left out.", "A shallow level's depth isn't the hybrid's own, since the model takes its mass and permittivity from the study in r²SCAN."], "caution": "Some of these results are doubtful; see the notes after them.", "structure": {"cell": {"a": 5.775, "c": 11.587}, "sites": [["Zn", "2a", 0, 0, 0], ["In", "4d", 0, 0.5, 0.25], ["Sn", "2b", 0, 0, 0.5], ["P", "8i", 0.2401, 0.2401, 0.1189]], "relaxed_in": "r²SCAN", "starting_structure": "a calculated one, made by putting other elements into a structure from the Materials Project or the Crystallography Open Database and relaxing it with the learned potential PET-OMat"}, "values": {"host_band_gap_eV": 1.46, "stable_charges": [1, 0], "transition_levels": [{"charges": "+1/0", "above_valence_band_eV": 1.46, "below_conduction_band_eV": 0.0, "kind": "shallow donor"}]}, "ground_state": {"method": "r²SCAN", "program": "our DFT code", "energy_above_hull_meV_per_atom": 8, "magnetic_order": "none"}, "notes_on_the_results": {"notes": ["VASP then ran HSE06 on two of the defect's structures and on the perfect cell, with the atoms held. Those are the states that were stable in r²SCAN or might become so, and the hybrid hasn't tested any other charge. The valence-band top is the perfect cell's highest level, moved by r²SCAN's step from its k-point to the true top, and the gap of 1.5 eV is HSE06's by our DFT code. These values leave out spin–orbit coupling, which narrows the ground state's gap by 0.03 eV.", "As the Fermi level rises through the gap, the defect's charge goes from +1 to 0. (+1/0) is shallow: no deeper state of its electron was found, and a hydrogen-like model with a calculated band mass of 0.11 free-electron masses binds it by under 0.01 eV. No negative state was found to be stable in the gap.", "Counting from the valence-band top, the study from r²SCAN's energies, in the same gap, has (+1/0) shallow, under 0.01 eV from the conduction-band bottom by a hydrogen-like model.", "At a charge of +1, it has 4 P at 2.54 Å, where Zn had 4 P at 2.40 Å.", "In HSE06 some of the charge is in a band at a charge of 0, so that state is left out.", "At a charge of −1 the extra electrons spread widely from each of the search's usual starting structures that settled in PBEsol, whose conduction band lies too low. So three distorted starting structures were relaxed again at a k-point where that band lies 0.31 eV higher. None gave a settled structure with those electrons localised in the gap. A DX centre isn't ruled out.", "These further numbers aren't settled. A state at a charge of 0 isn't counted, since some of the charge is in a band. If it is counted, then by HSE06's own states, at +1 and 0, (+1/0) lies 0.54 eV inside the conduction band. The energy of so spread an electron depends on the cell. At its one k-point, the perfect crystal's lowest empty level lies 0.81 eV above the conduction-band bottom, and the electron gains up to 0.11 eV by exchange with itself.", "The remaining notes are on the crystal's structure and ground state.", "At its size, the gap in r²SCAN is typically 20 to 40% too narrow, by our tests, and can be under half the real one."]}, "run_times": {"this_property": ["Our DFT code, r²SCAN single point (8 atoms, 75 k-points): 7 s on 4 vCPUs (AMD EPYC).", "Our DFT code, HSE06 single point with band energies (8 atoms, 75 k-points, bands at 3 k-points): 55 s on 16 vCPUs (AMD EPYC).", "Our DFT code, r²SCAN single point with band energies (8 atoms, 5×5×5 k-mesh, bands at 4 k-points): 8 s on 4 vCPUs (AMD EPYC).", "Our DFT code, r²SCAN DFPT Γ-point phonons, permittivity and Born charges with their ground state (8 atoms, 147 k-points, 8×8×8 k-mesh for the density and further k-points of its own for the field's response): 92 s on 16 vCPUs (AMD EPYC).", "pydefect, finite-size charge corrections, 9 runs: 2 to 3 s each on 4 vCPUs (AMD EPYC), summing to 25 s.", "Its runs, timed or not, include those on the perfect crystal, and the semilocal search for the defect's structures."]}}